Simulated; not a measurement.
{"formula": "SrTa2O6", "space_group": "Pnma", "property": "the band gap in the modified Becke–Johnson potential, a semilocal stand-in for a hybrid", "method": {"name": "the mBJ potential, starting from the crystal as relaxed in r²SCAN", "program": "VASP 6.6.1", "run_in": "mBJ", "in_general": "Tran and Blaha's potential (2009) is made for gaps. It is self-consistent on the ground state's structure and magnetic order, without spin–orbit coupling. In our tests against measured gaps, it erred by 0.2 eV without bias for 29 common s–p semiconductors, where r²SCAN was 0.55 too low. mBJ averaged 0.7 too low for wide-gap insulators, 0.4 for empty d shells and 1.3 for copper(I). Open d shells can be far off. VASP gives the potential and its levels, and our own scripts find the band edges.", "caveats": ["The authors of mBJ fitted its two parameters to the measured band gaps of 23 solids, and this crystal may have been among them."]}, "values": {"band_gap_in_mBJ_in_eV": 4.61, "excess_of_the_least_direct_gap_over_the_band_gap_in_mBJ_in_eV": 0}, "structure": {"cell": {"a": 11.044, "b": 7.638, "c": 5.625}, "sites": [["Sr", "4c", 0.0394, 0.25, 0.0378], ["Ta", "8d", 0.1426, 0.5043, 0.5354], ["O", "4c", 0.1461, 0.25, 0.4695], ["O", "4c", 0.3702, 0.25, 0.1384], ["O", "8d", 0.0242, 0.5337, 0.2819], ["O", "8d", 0.2134, 0.0489, 0.859]], "relaxed_in": "r²SCAN", "starting_structure": "a measured one from the Crystallography Open Database"}, "notes_on_the_results": {"notes": ["Band gap in mBJ, by VASP, on the structure that r²SCAN gave: 4.61 eV, direct, at Γ.", "The potential's strength c, which follows from the cell's mean of |∇ρ|/ρ, is 1.44. Becke and Johnson's own potential has c = 1.", "Band gap in r²SCAN itself, by our DFT code in the ground state: 3.83 eV, direct, at Γ."]}, "run_times": {"this_calculation": ["VASP, mBJ ground state and band-edge search (36 atoms, 24 k-points): 18 min on 16 vCPUs (AMD EPYC)."]}}